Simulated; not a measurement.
{"formula": "HfZrO4", "space_group": "P-4m2", "property": "Raman spectrum", "method": {"name": "harmonic modes at Γ, from force constants, Born charges and Raman tensors by perturbation theory in r²SCAN, with Placzek's formula for a powder's areas at 532 nm and 300 K, off resonance", "program": "The DFT code, with our own scripts for the modes, their symmetries and their areas", "known_error": "In our tests on 40 insulators, half of 110 measured Raman lines were met within 1.4%, and nine in ten within 7%; the line of largest area was the one that is measured strongest in 8 of 10 crystals (whose spectra we took from memory), and no efficiency was set against a measured one."}, "notes": ["Strongest means of largest area. Widths aren't calculated, and a narrow line may stand taller.", "Only a few kinds of bond are examined in naming a mode's motion, so it may also stretch others.", "The values leave out spin–orbit coupling.", "The remaining notes are on the crystal's structure and ground state.", "The gap in r²SCAN is typically 20 to 30% too narrow, by our tests."], "structure": {"cell": {"a": 3.589, "c": 5.215}, "sites": [["Hf", "1a", 0, 0, 0], ["Zr", "1c", 0.5, 0.5, 0.5], ["O", "2g", 0, 0.5, 0.1951], ["O", "2g", 0, 0.5, 0.6979]], "relaxed_in": "r²SCAN", "starting_structure": "an ordered model of a disordered alloy, made by putting other elements into a structure from the Materials Project or the Crystallography Open Database and relaxing it with the learned potential PET-OMat"}, "values": {"lines_allowed_by_symmetry": 10, "strongest_line_cm-1": 307, "strongest_line_percent_of_area": 53, "strongest_line_efficiency_1e-9_per_cm_per_sr": 300, "total_efficiency_1e-9_per_cm_per_sr": 560, "lines": [{"frequency_cm-1": 78, "symmetry": "E", "area_percent_of_strongest": "<1", "kinetic_energy_and_motion": "O 84%, Hf 16%; stretches Hf–O"}, {"frequency_cm-1": 125, "symmetry": "E", "area_percent_of_strongest": 5, "kinetic_energy_and_motion": "Zr 65%, Hf 26%"}, {"frequency_cm-1": 256, "symmetry": "B2", "area_percent_of_strongest": 19, "kinetic_energy_and_motion": "Hf 43%, Zr 37%, O 20%"}, {"frequency_cm-1": 307, "symmetry": "A1", "area_percent_of_strongest": 100, "kinetic_energy_and_motion": "O 100%"}, {"frequency_cm-1": 334, "symmetry": "B2", "area_percent_of_strongest": "<1", "kinetic_energy_and_motion": "O 68%, Zr 31%; stretches Zr–O"}, {"frequency_cm-1": 444, "symmetry": "E", "area_percent_of_strongest": 17, "kinetic_energy_and_motion": "O 99%"}, {"frequency_cm-1": 452, "symmetry": "E", "area_percent_of_strongest": 1, "kinetic_energy_and_motion": "O 90%; stretches Zr–O and Hf–O"}, {"frequency_cm-1": 600, "symmetry": "B2", "area_percent_of_strongest": 7, "kinetic_energy_and_motion": "O 93%"}, {"frequency_cm-1": 654, "symmetry": "A1", "area_percent_of_strongest": 2, "kinetic_energy_and_motion": "O 100%"}, {"frequency_cm-1": 660, "symmetry": "E", "area_percent_of_strongest": 35, "kinetic_energy_and_motion": "O 99%; stretches Hf–O and Zr–O"}], "optical_modes_by_where_symmetry_allows_them": {"Raman": "2A1", "Raman and infrared": "3B2 + 5E"}, "mean_electronic_permittivity": 4.9}, "ground_state": {"method": "r²SCAN", "program": "dft", "energy_above_hull_meV_per_atom": 38, "magnetic_order": "none"}, "notes_on_the_results": {"notes": ["In the vibration at 307 cm⁻¹, with the largest move of an atom taken as 0.1 Å, the first-order changes of length include −0.05 to +0.07 Å for Hf–O (2.06 to 2.39 Å long, and changing most at 2.39) and −0.05 to +0.07 Å for Zr–O (2.07 to 2.40 Å long, and changing most at 2.40).", "Polar modes are given at their transverse frequencies, with only the Raman area that is scattered within about 15 cm⁻¹ of those. Their longitudinal and oblique waves scatter at other frequencies, up to 735 cm⁻¹, and are left out of the lines, the total and the shares.", "A separate calculation of its harmonic spectrum, by frozen waves, found no imaginary mode at its own wavevectors."]}, "run_times": {"this_property": ["r²SCAN DFPT Γ-point phonons, permittivity and Born charges with their ground state (6 atoms, 150 k-points, further k-points of its own for the field's response): 18 s on 4 vCPUs (AMD EPYC).", "r²SCAN DFPT Raman tensors and χ⁽²⁾ with their ground state (6 atoms, 75 k-points, 144-point k-mesh for the density and further k-points of its own for the field's response): 4 s on one H100 GPU.", "Together these used 72 vCPU-seconds and 4 s of an H100."]}}